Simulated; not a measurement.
{"formula": "IrSbP", "space_group": "P2_1/c", "property": "point defect", "of": {"defect": "S on P's site"}, "method": {"name": "DD-RSH-CAM supercell at one k-point, with the atoms held where r²SCAN left them after a search in PBEsol, and corrected for its size", "program": "Our DFT code for the hybrid's energies, with VASP 6.6.1 for the search and the defect's orbitals, our DFT code for the band gap and the permittivities, and pydefect 0.10.1 for the correction", "known_error": "Seventeen donors' levels were 0.19 eV from measured ones on average, but the six deeper than 0.1 eV were 0.4 off and the worst 1.7. Those checks against measurement, and any on this hybrid's levels in the notes, took its energies from VASP, and weren't repeated with our DFT code's, which are used here."}, "notes": ["Charges from +1 to −1 were calculated, in a supercell of 72 atoms whose images lie 11.7 Å apart. There, at one mean-value k-point, away from Γ, VASP relaxed eleven defect structures with PBEsol, and then, with r²SCAN, the best at each charge that the defect held. A relaxation stops, often at its first step in the second functional, once it is predicted to gain under 4 meV more in the first or 8 meV in the second, and that gain is counted. One that runs out of steps may have up to 50 meV left. The size correction (after Kumagai and Oba) uses a static permittivity of 24 to 25 by axis.", "Only the nearest neighbours are listed, so longer bonds may be left out."], "caution": "The crystal's structure or ground state is in some doubt; see the notes after the results.", "structure": {"cell": {"a": 6.246, "b": 6.19, "c": 6.265, "beta": 112.44}, "sites": [["Ir", "4e", 0.2058, 0.0168, 0.2018], ["Sb", "4e", 0.3434, 0.623, 0.1372], ["P", "4e", 0.1487, 0.136, 0.8254]], "relaxed_in": "r²SCAN", "starting_structure": "a calculated one from the Alexandria database"}, "values": {"host_band_gap_eV": 1.22, "stable_charges": [1, -1], "further_charges_may_be_stable": true, "transition_levels": [{"charges": "+1/-1", "above_valence_band_eV": 0.77, "below_conduction_band_eV": 0.44}]}, "ground_state": {"method": "r²SCAN", "program": "our DFT code", "energy_above_hull_meV_per_atom": 0, "magnetic_order": "none"}, "notes_on_the_results": {"notes": ["VASP then ran DD-RSH-CAM on three of the defect's structures and on the perfect cell, with the atoms held. Those are the states that were stable in r²SCAN or might become so, and the hybrid hasn't tested any other charge. The valence-band top is the perfect cell's highest level, moved by r²SCAN's step from its k-point to the true top, and the gap of 1.2 eV is DD-RSH-CAM's by our DFT code. These values leave out spin–orbit coupling, which narrows the ground state's gap by 0.05 eV. DD-RSH-CAM's share of exact exchange falls from 100% at short range to 6% at long range, which is the inverse of the crystal's electronic permittivity, and is half way between at 0.3 Å. Where a band edge is made of d levels whose shell isn't full, DD-RSH-CAM's gap can be far too wide: by 1 to 3 eV in the monoxides from MnO to NiO (Liu et al., 2020, J. Phys.: Condens. Matter 32, 015502). In our tests it is 0.7 eV too wide in TiO₂, whose shell is empty, and in LiCoO₂, whose cobalt has no moment, it is 6.5 eV where HSE06 gives 4.2. Our DFT code then ran each of VASP's DD-RSH-CAM supercells again, with its own PAW files, starting from VASP's spins, and sought no other spin. The hybrid's energies and forces, the potentials for its size corrections and the perfect cell's levels are all our DFT code's. VASP's runs give only the shapes and heights of the defect's orbitals, which decide whether a state counts, and the atoms' shares of the spin.", "As the Fermi level rises through the gap, the defect's charge goes from +1 to −1. (+1/−1) lies 0.77 eV above the valence-band top and 0.44 eV below the conduction-band bottom. It takes more than one electron at once, but there the charge 0 lies 0.03 eV higher, so near that a negative U isn't shown.", "Counting from the valence-band top, the study from r²SCAN's energies, in HSE06's gap of 1.5 eV, has (+1/−1) at 1.03 eV. That puts (+1/−1) 0.43 eV below HSE06's conduction-band bottom.", "At a charge of +1, it has 3 Ir at 2.34 to 2.39 Å and 1 Sb at 2.59 Å, where P had 3 Ir at 2.36 Å and 1 Sb at 2.56 Å. At a charge of −1, it has 3 Ir at 2.44 to 2.47 Å and 1 Sb at 2.56 Å, where P had 3 Ir at 2.36 Å and 1 Sb at 2.56 Å.", "The remaining notes are on the crystal's structure and ground state.", "Without spin–orbit coupling, a narrow gap in r²SCAN of a compound of Sb, Te, Hg or Tl can be too wide as well as too narrow."]}, "run_times": {"this_property": ["Our DFT code, r²SCAN DFPT permittivity and Born charges with their ground state (12 atoms, 5×5×5 k-mesh, further k-points of its own for the field's response): 1.8 min on 16 vCPUs (AMD EPYC).", "Our DFT code, RPA@r²SCAN dielectric matrix at one q-point with its ground state (12 atoms, 4 k-points, 934 empty bands, 150 eV screening cutoff): 34 s on 16 vCPUs (AMD EPYC).", "Our DFT code, DD-RSH-CAM single point (12 atoms, 72 k-points): 2.3 min on 16 vCPUs (AMD EPYC).", "Our DFT code, DD-RSH-CAM's screened stand-in single point with band energies (12 atoms, 72 k-points, bands at 7 k-points): 2.1 min on 16 vCPUs (AMD EPYC).", "Our DFT code, r²SCAN single point (12 atoms, 48 k-points): 11 s on 4 vCPUs (Intel Xeon).", "Our DFT code, HSE06 single point with band energies (12 atoms, 72 k-points, bands at 7 k-points): 3.3 min on 16 vCPUs (AMD EPYC).", "Our DFT code, r²SCAN single point with band energies (12 atoms, 96 k-points, bands at 4 k-points): 18 s on 4 vCPUs (AMD EPYC).", "Our DFT code, r²SCAN DFPT Γ-point phonons, permittivity and Born charges with their ground state (12 atoms, 5×5×5 k-mesh, further k-points of its own for the field's response): 1.9 min on 16 vCPUs (AMD EPYC).", "pydefect, finite-size charge corrections, 14 runs: 2 to 4 s each on 4 vCPUs, summing to 32 s.", "Our DFT code, DD-RSH-CAM single point of a supercell, 4 runs (72 atoms, 1 k-point): from 2.1 min to 5.7 min (spin-polarised) on 4 vCPUs (Intel Xeon), summing to 16 min.", "Its runs, timed or not, include those on the perfect crystal, and the semilocal search for the defect's structures."]}}